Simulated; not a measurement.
{"formula": "NdRh2Si2", "space_group": "I4/mmm", "property": "relaxed structure and formation energy", "method": {"name": "r²SCAN", "program": "our DFT code", "known_error": "On compounds of trivalent lanthanides with 4f in the core in our tests, it missed measured volumes by 1.5% and five formation enthalpies by 0.1 eV per atom on average. Its competing phases and elements may have used one too. Put on one zero, their energies agreed within 0.13 meV per atom in nine of ten, but about one magnetic run in fifty ended in another state."}, "notes": ["A learned potential took the relaxation's first steps, and DFT finished it. No distortion of lower symmetry was looked for, except any that an order of spins or orbitals brings, so the crystal may be unstable against one.", "The hull is built from a list of measured and predicted phases of these elements, in the same method. Most of those were relaxed by a learned potential and then loosely by DFT, which in a few left the potential's cell as it was.", "The states at the Fermi level are averaged over about 0.1 eV.", "The formation energy is relative to double hcp Nd, fcc Rh and diamond Si.", "Our list of phases has no other structure of this formula, so none was compared.", "Nd is calculated as trivalent, with its 4f electrons held in the core, so their moment and levels are left out. Its PAW file is pslibrary's, regenerated with an added f projector that was set by agreement with VASP.", "Holding 4f in the core leaves false steps in formation energy from one lanthanide to the next. The energy above the hull mostly cancels these steps. A frozen 4f shell overstates the lanthanides' contraction. In our r²SCAN tests against measured cells, insulators' volumes were typically 2% too large with Pr or Nd and 1 to 2% too small with Dy to Tm, against 0.5% too large with Y, La or Lu."], "values": {"formation_energy_eV_per_atom": -1.159, "energy_above_hull_meV_per_atom": 0, "band_gap_eV": 0.0, "states_at_fermi_level_per_eV_per_atom": 0.49, "unenhanced_sommerfeld_coefficient_mJ_per_K2_per_mol_of_atoms": 1.16, "density_g_per_cm3": 7.96, "volume_Å3_per_atom": 16.96, "magnetic_order_without_4f_moments": "none", "dimensions_of_bonding": 3, "is_polar": false, "nearest_neighbours_Å": {"Rh–Si": 2.4, "Nd–Si": 3.16}, "neighbours": {"Nd": "8 Si at 3.16 Å and 8 Rh at 3.26 Å", "Rh": "4 Si at 2.40 Å, 4 Rh at 2.89 Å and 4 Nd at 3.26 Å", "Si": "4 Rh at 2.40 Å, 1 Si at 2.55 Å and 4 Nd at 3.16 Å"}, "lowest_mixture_of_other_formulas": [{"formula": "NdRh3Si2", "space_group": "Imma", "share_of_atoms": 0.436, "formation_energy_eV_per_atom": -1.113, "structure_is_from": "the Materials Project"}, {"formula": "Nd2Rh3Si5", "space_group": "Ibam", "share_of_atoms": 0.364, "formation_energy_eV_per_atom": -1.012, "structure_is_from": "the Materials Project"}, {"formula": "Nd3Rh4Si4", "space_group": "Immm", "share_of_atoms": 0.2, "formation_energy_eV_per_atom": -1.082, "structure_is_by_analogy": true}], "energy_above_that_mixture_meV_per_atom": -88}, "measured": ["Measured at an unlisted temperature: a = 4.049 Å and c = 10.120 Å (Chevalier et al., Journal of the Less-Common Metals 111, 161, 1985; COD 1537710). The relaxed volume is 2.2% larger. In the measured cell, the relaxed fractional coordinates put every atom within 0.02 Å of its measured place.", "The measured magnetic order of its Nd atoms is antiferromagnetic, with k = (0, 0, 1), at 4.2 K, by neutron diffraction, on a polycrystal (Szytuła et al., Solid State Communications, 1984). The calculation holds the 4f electrons of Nd in the core, and so leaves out their moments.", "The measured ordered moment of its Nd atoms is 3.25 ± 0.15 μB, at 4.2 K, by neutron diffraction, on a polycrystal (Szytuła et al., Solid State Communications, 1984). The calculation holds the 4f electrons of Nd in the core, and so leaves out their moments.", "The measured Néel temperature of its Nd atoms is 55 K, by neutron diffraction, on a polycrystal (Szytuła et al., Solid State Communications, 1984). The calculation holds the 4f electrons of Nd in the core, and so leaves out their moments.", "The measured direction of the moments of its Nd atoms is along c, at 4.2 K, by neutron diffraction, on a polycrystal (Szytuła et al., Solid State Communications, 1984). The calculation holds the 4f electrons of Nd in the core, and so leaves out their moments.", "The measured effective moment of the f ion is 3.59 μB, up to 300 K, from a Curie–Weiss fit of susceptibility, on a polycrystal (Szytuła et al., Solid State Communications, 1984).", "A real order can be non-collinear, or repeat over a longer distance than any of the few arrangements that are calculated.", "An ordered moment that is measured by neutrons includes the orbital part, and in an antiferromagnet is lowered by zero-point fluctuations of the spins, while a calculated one is the spin within a sphere.", "Measured: volume 16.74 Å³/atom (diffraction).", "Measured: volume 16.48 Å³/atom (diffraction)."], "structure": {"cell": {"a": 4.089, "c": 10.144}, "sites": [["Nd", "2a", 0, 0, 0], ["Rh", "4d", 0, 0.5, 0.25], ["Si", "4e", 0, 0, 0.3741]], "relaxed_in": "r²SCAN", "before_relaxation": {"source": "a measured one from the Crystallography Open Database", "space_group": "I4/mmm", "cell": {"a": 4.049, "c": 10.12}, "sites": [["Nd", "2a", 0, 0, 0], ["Rh", "4d", 0, 0.5, 0.25], ["Si", "4e", 0, 0, 0.373]]}}, "notes_on_the_results": {"notes": ["The relaxed crystal is itself among the listed phases, one from the Materials Project, and the Materials Project or the COD lists a sample in its space group.", "No lower state came from starting with parallel spins."]}, "run_times": {"relaxation_and_ground_state": ["The learned potential PET-OMat, first guess at the structure, which DFT may not use (5 atoms): 8 s on 4 vCPUs (AMD EPYC).", "Our DFT code, r²SCAN single point, 5 runs (5 atoms): from 5 s (400 k-points, light settings) to 8 s (1,125 k-points) on 4 vCPUs (AMD EPYC), summing to 33 s.", "Our DFT code, r²SCAN relaxation (5 atoms, 512 k-points, 5 steps): 11 s on 4 vCPUs (AMD EPYC).", "Our DFT code, r²SCAN single point with band energies (5 atoms, 512 k-points, bands at 284 k-points): 13 s on 4 vCPUs (AMD EPYC).", "Together these used 4.3 vCPU-minutes."]}}